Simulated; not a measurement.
{"property": "formation energy and charge levels of a defect in a 2D semiconductor or insulator", "host": "monolayer MoS₂ (2H)", "formula": "MoS2", "defect": "Cr on a site of Mo", "symbol": "Cr_Mo", "series": ["Atoms on a site of Mo, in monolayer MoS₂, with what is put in changing", "Monolayers with Cr on the site of a cation, with the host changing", "Cr_Mo in monolayer MoS₂, with the biaxial strain changing"], "method": "Plane-wave PAW DFT in our DFT code, on a free-standing monolayer that repeats only in its plane, with no symmetry and no vibrations. r²SCAN+rVV10 made 68 rough relaxations in a cell of 48 sites at one k-point, from different sites, remade bonds, random moves and net spins, and from the lowest neutral shapes among 120 relaxations in the learned potential PET-MAD and in another. r²SCAN+rVV10 relaxed the lowest few at each charge in the main cell of 108 sites at Γ, and HSE06, which has no dispersion here, relaxed the lowest few of those, and each charge's shape at the next. r²SCAN+rVV10 also tried HSE06's lowest. rev-vdW-DF2 relaxed only r²SCAN+rVV10's lowest, or failing that HSE06's. Each of these three functionals has its own lattice, which is held. Forces were brought under 0.025 eV/Å. The charges from −2 to +2 were tried. The screened hybrid is a single point on HSE06's structure. It is r²SCAN with a share of exact exchange that follows the sheet's calculated screening, from 6% at short range to 100% at long range. Spin–orbit coupling is only in the values that name it, which are single points with any moment along the normal. Each listed charge's lowest state in the main cell was tested by our DFT code's search for lower electronic states. A charged cell is corrected to a lone defect by our own form of the dielectric-slab correction (after Komsa and others, Phys. Rev. X 4, 031044), with r²SCAN+rVV10's static polarisabilities and the far atoms' potentials.", "lab_check_and_known_error": "This kind missed its lab check for levels, sites and ionisation energies, and passed it for the type of doping. The levels were measured by tunnelling in Mo and W dichalcogenides on substrates, while these sheets are free, and are themselves uncertain by 0.1 to 0.35 eV. With spin–orbit shifts added, HSE06's one-electron levels missed 21 measured depths by 0.30 eV on average (14% of the gap, against a mark of 10%), mostly by being shallower, and ordered 87% of clearly different pairs rightly. Its charge transition levels missed 12 by 0.29 eV (15%), the screened hybrid's by 0.27 (14%), and both ordered only 55% rightly. HSE06 had the measured type of doping in 24 of 26 cases, and the site, shape or spin in 10 of 14, some of them measured on thicker crystals, and two hosts' ionisation energies missed by 3% on average. Before doubtful measurements were set aside those were 25 of 29, 10 of 15 and, for three hosts, 6%. No formation energy was checked against a measurement. In r²SCAN+rVV10, and mostly in Mo and W dichalcogenides, a cell about twice as large moved formation energies and levels by 0.02 eV on average (under 1% of the mean energy or gap), though a shallow carrier's can move by 0.2. In that functional VASP repeated 49 formation energies to 0.02 eV on average (0.7% of their mean size), and 99 levels to under 0.01 eV (0.3% of the gap). In 59 cases from across this kind, a search with three times the starts found an HSE06 state that was over 0.1 eV lower (4% of a typical gap) at 10 of 195 charges, by up to 0.85 eV, though at none in a Mo or W dichalcogenide.", "definitions": "A defect counts as named while its guests stay near their sites and no other atom leaves its own by most of a bond. Other defects of the same atoms, such as swaps, weren't searched in full. Charge transition levels are thermodynamic, between the lowest shapes and spins found at each charge, and include the weakly screened energy of charging a sheet in vacuum. Of the band gaps, only the screened hybrid's and G₀W₀'s have that energy too, so a level just beyond another method's edge (a negative depth) can be inside a free sheet's gap. The screened hybrid's depths can be a few tenths of an eV too large, as its gap is mostly wider than G₀W₀'s and lacks spin–orbit coupling. A substrate or a dielectric would narrow the gap, and make donors and acceptors shallower. A carrier spreads over the cell if its mean weight on the outer half of the atoms is over 60% of that on all. A charge that is only such a carrier isn't counted, and a method that doesn't hold a charge has no value for its levels. A defect that is positive at mid-gap acts as a donor, and one that is negative as an acceptor, while a neutral one may still be a deep trap. There two charges are given where a level lies within 0.1 eV, and a neutral defect's spread carrier counts as given up. The screening length is 2π times the in-plane polarisability. One-electron levels are Kohn–Sham eigenvalues above that method's valence band, aligned by the far atoms with no charge correction. They're among the ten bands on either side of the last filled one, less those that spread over the cell. Without spin or spin–orbit coupling each holds two electrons. HSE06's solid reservoirs have r²SCAN+rVV10's cells, which are scaled to its own minimum unless they hold layers, chains or molecules. In a limit that is rich in one of the host's elements, the monolayer sets the other's, and no further compound is considered. A method in which the monolayer is unstable against its elements has no such limits. Heights count from the bent sheet, and nearest atoms are in Å from the defect's middle, with z along the normal. Moments are Hirshfeld's. A small v is a vacancy.", "notes": ["The functionals differ over magnetic metals, and HSE06 suits them least, so formation energies from metallic Cr are less sure, though the levels don't rest on that. In HSE06, r²SCAN+rVV10 and rev-vdW-DF2 that metal has 3.2, 2.4 and 0.7 μB, and a cohesion of 2.8, 3.7 and 4.3 eV an atom.", "Cr_Mo(+1) has opposed moments in HSE06, which favours them, so it may be a broken-symmetry stand-in for the true spin state. Its largest moment is 2.0 μB there, and 1.1 in r²SCAN+rVV10.", "Cr_Mo(0) has opposed moments in HSE06, which favours them, so it may be a broken-symmetry stand-in for the true spin state. Its largest moment is 1.9 μB there, and 0.0 in r²SCAN+rVV10, where a search found a state only 3 meV lower, probably with moments.", "Cr_Mo(-1) has opposed moments in HSE06, which favours them, so it may be a broken-symmetry stand-in for the true spin state. Its largest moment is 1.9 μB there, and 1.4 in r²SCAN+rVV10.", "At the charge +2, HSE06 didn't hold a further hole at the defect.", "In HSE06 the level to the charge -2 lies well inside the conduction band, and isn't listed.", "In the screened hybrid the charge +1 is stable over less than 0.15 eV, which is within the method's error."], "host_values": {"lattice_constants_Å": {"HSE06": [3.15], "r²SCAN+rVV10": [3.172], "rev-vdW-DF2": [3.17]}, "bonds_in_HSE06_Å": {"Mo–S": [2.39]}, "band_gap_eV": {"HSE06": 2.22, "screened hybrid": 2.75, "r²SCAN+rVV10": 1.77, "rev-vdW-DF2": 1.73, "r²SCAN+rVV10 with spin–orbit coupling": 1.73, "G₀W₀ from r²SCAN, on HSE06's structure": 2.49}, "valence_band_from_the_vacuum_eV": {"HSE06": -6.38, "screened hybrid": -6.66, "r²SCAN+rVV10": -6.16, "rev-vdW-DF2": -6.16, "r²SCAN+rVV10 with spin–orbit coupling": -6.12}, "static_screening_length_in_r²SCAN+rVV10_Å": 42.2, "formation_energy_eV_per_formula_unit": {"HSE06": -2.92, "r²SCAN+rVV10": -2.78, "rev-vdW-DF2": -2.68}}, "formation_energy_when_neutral_eV": {"from bcc Cr and bcc Mo": {"HSE06": 1.83, "r²SCAN+rVV10": 1.13, "rev-vdW-DF2": 0.77}, "on the two limits": "They are lower bounds, since a guest's own compounds with the host's elements may form first, which can raise them by several eV.", "Mo-rich, with Cr from bcc Cr": {"HSE06": 1.83, "r²SCAN+rVV10": 1.13, "rev-vdW-DF2": 0.77}, "S-rich, with Cr from bcc Cr": {"HSE06": -1.09, "r²SCAN+rVV10": -1.64, "rev-vdW-DF2": -1.91}}, "charge_with_the_Fermi_level_at_mid_gap": {"HSE06": "0", "screened hybrid": "0", "r²SCAN+rVV10": "0", "rev-vdW-DF2": "0"}, "charges_stable_within_the_gap": {"HSE06": [0, -1], "screened hybrid": [1, 0, -1]}, "charge_transition_levels": [{"transition": "(+1/0)", "from_the_vacuum_eV": {"HSE06": -6.51, "screened hybrid": -6.54, "r²SCAN+rVV10": -6.43, "r²SCAN+rVV10 with spin–orbit coupling": -6.43}, "above_the_valence_band_eV": {"HSE06": -0.14, "screened hybrid": 0.12, "r²SCAN+rVV10": -0.27, "r²SCAN+rVV10 with spin–orbit coupling": -0.3}, "below_the_conduction_band_eV": {"HSE06": 2.36, "screened hybrid": 2.63, "r²SCAN+rVV10": 2.04, "r²SCAN+rVV10 with spin–orbit coupling": 2.03}}, {"transition": "(0/-1)", "from_the_vacuum_eV": {"HSE06": -4.6, "screened hybrid": -4.51, "r²SCAN+rVV10": -4.48, "rev-vdW-DF2": -4.3, "r²SCAN+rVV10 with spin–orbit coupling": -4.48}, "above_the_valence_band_eV": {"HSE06": 1.78, "screened hybrid": 2.15, "r²SCAN+rVV10": 1.68, "rev-vdW-DF2": 1.86, "r²SCAN+rVV10 with spin–orbit coupling": 1.64}, "below_the_conduction_band_eV": {"HSE06": 0.45, "screened hybrid": 0.6, "r²SCAN+rVV10": 0.09, "rev-vdW-DF2": -0.13, "r²SCAN+rVV10 with spin–orbit coupling": 0.09}}], "agreement_of_the_methods": "HSE06, r²SCAN+rVV10 and rev-vdW-DF2 agree on the sign of the formation energy from the elements, and span 1.06 eV, or 58% of the largest. HSE06, screened hybrid, r²SCAN+rVV10 and rev-vdW-DF2 agree on its charge at mid-gap. From the vacuum, the 3 functionals' (+1/0) levels span 0.11 eV, or 5% of HSE06's gap. From the vacuum, the 4 functionals' (0/-1) levels span 0.30 eV, or 14% of HSE06's gap.", "states": [{"charge": 1, "method": "HSE06", "net_spin_μB": 1, "structure": "One Cr lies on a site of Mo, with 6 S at 2.32 (×2) and 2.35 (×4) Å and 6 Mo at 3.13 (×2), 3.17 (×2) and 3.20 (×2) Å.", "largest_moments_μB": ["Cr 2.04", "Mo -0.22", "Mo -0.22", "Mo -0.18", "Mo -0.18", "S -0.09", "S -0.09"], "Bader_charges_e": ["Cr +1.23"], "one_electron_levels_in_the_gap_eV": {"HSE06": ["1.35: up, empty, 51% on Mo, 33% on S, 16% on Cr", "1.65: up, empty, 46% on Mo, 34% on S, 21% on Cr", "1.70: up, empty, 50% on Mo, 33% on S, 17% on Cr", "0.46: down, empty, 57% on Mo, 34% on S, 9% on Cr"], "r²SCAN+rVV10 with spin–orbit coupling": ["0.06: empty", "1.19: empty", "1.43: empty", "1.47: empty"]}, "charge_correction_eV": 0.74, "nearest_atoms": ["Cr 0.00 0.00 0.00", "S 1.52 -0.88 1.52", "S 1.52 -0.88 -1.52", "S -0.02 1.81 1.50", "S -0.02 1.81 -1.50", "S -1.58 -0.89 1.50", "S -1.58 -0.89 -1.50", "Mo 1.55 -2.72 0.00", "Mo 3.13 0.02 0.00", "Mo -1.61 -2.73 0.00", "Mo 1.56 2.76 0.00", "Mo -3.20 -0.02 0.00", "Mo -1.59 2.78 0.00"]}, {"charge": 0, "method": "HSE06", "net_spin_μB": 0, "structure": "One Cr lies on a site of Mo, with 6 S at 2.33 Å and 6 Mo at 3.15 Å.", "largest_moments_μB": ["Cr 1.86", "Mo -0.21", "Mo -0.21", "Mo -0.21", "Mo -0.21", "Mo -0.21", "Mo -0.21"], "Bader_charges_e": ["Cr +1.22"], "one_electron_levels_in_the_gap_eV": {"HSE06": ["1.75: up, empty, 61% on Mo, 28% on S, 11% on Cr", "1.92 (×2): up, empty, 42% on Mo, 36% on S, 22% on Cr", "0.04: down, filled, 55% on Mo, 38% on S, 7% on Cr"], "r²SCAN+rVV10 with spin–orbit coupling": ["1.54 (×2): empty"]}, "nearest_atoms": ["Cr 0.00 0.00 0.00", "S 0.00 1.77 1.51", "S 0.00 1.77 -1.51", "S 1.54 -0.89 -1.51", "S -1.53 -0.89 1.51", "S -1.53 -0.89 -1.51", "S 1.53 -0.89 1.51", "Mo -1.58 2.73 0.00", "Mo 1.58 2.73 0.00", "Mo -3.15 0.00 0.00", "Mo -1.58 -2.73 0.00", "Mo 1.58 -2.73 0.00", "Mo 3.16 0.00 0.00"]}, {"charge": -1, "method": "HSE06", "net_spin_μB": 1, "structure": "One Cr lies 0.13 Å sideways from a site of Mo, with 6 S at 2.30 (×2) and 2.34 (×4) Å and 6 Mo at 3.06 (×2), 3.14 (×2) and 3.31 (×2) Å.", "largest_moments_μB": ["Cr 1.95", "Mo -0.20", "Mo -0.20", "Mo -0.15", "Mo -0.15", "S -0.07", "S -0.07"], "Bader_charges_e": ["Cr +1.25"], "one_electron_levels_in_the_gap_eV": {"HSE06": ["1.00: up, filled, 54% on Mo, 34% on S, 13% on Cr", "1.99: up, empty, 55% on Mo, 29% on S, 16% on Cr", "0.14 (×2): down, filled, 64% on Mo, 30% on S, 6% on Cr", "0.47: down, filled, 60% on Mo, 33% on S, 7% on Cr"], "r²SCAN+rVV10 with spin–orbit coupling": ["0.02: filled", "0.12: filled", "0.40: filled", "1.15: filled", "1.60: empty"]}, "charge_correction_eV": 0.77, "nearest_atoms": ["Cr 0.00 0.00 0.00", "S 0.14 1.80 1.49", "S 0.14 1.80 -1.49", "S 1.63 -0.78 1.49", "S 1.63 -0.78 -1.49", "S -1.49 -0.86 1.53", "S -1.49 -0.86 -1.53", "Mo -1.49 -2.68 0.00", "Mo -3.06 0.04 0.00", "Mo -1.45 2.78 0.00", "Mo 1.69 -2.65 0.00", "Mo 3.31 0.12 0.00", "Mo 1.75 2.81 0.00"]}], "run_times": ["r²SCAN+rVV10 single point in our DFT code (48 atoms): 16 s on 4 vCPUs (AMD EPYC).", "r²SCAN+rVV10 rough relaxations of the search, up to eight in turn, in our DFT code, 18 runs (48 atoms): 19 to 1,527 s each on 4 vCPUs (AMD EPYC, Intel Xeon).", "relaxations with a learned potential, and not DFT (48 atoms): 2 s on one shared H100.", "relaxations with the learned potential PET-MAD, and not DFT (48 atoms): 52 s on 16 vCPUs (Intel Xeon).", "r²SCAN+rVV10 single point in our DFT code, 6 runs (108 atoms): 25 to 57 s each on 16 vCPUs (AMD EPYC).", "r²SCAN+rVV10 relaxation in our DFT code, 8 runs (108 atoms): 35 to 107 s each on 16 vCPUs (AMD EPYC).", "HSE06 single point in our DFT code (108 atoms): 13 s on one H200.", "HSE06 relaxation in our DFT code, 5 runs (108 atoms): 11 to 23 s each on one H200.", "HSE06 relaxation in our DFT code (108 atoms): 159 s on 16 vCPUs (Intel Xeon).", "HSE06 relaxation in our DFT code (108 atoms): 27 s on one H100.", "HSE06 search for a lower electronic state in our DFT code, 4 runs (108 atoms): 37 to 51 s each on one H200.", "r²SCAN+rVV10 search for a lower electronic state in our DFT code, 4 runs (108 atoms): 128 to 348 s each on 16 vCPUs (AMD EPYC).", "screened hybrid single point in our DFT code (108 atoms): 22 s on one H200.", "screened hybrid single point with a search for a lower electronic state in our DFT code, 2 runs (108 atoms): 79 to 81 s each on one H100.", "rev-vdW-DF2 single point in our DFT code (108 atoms): 21 s on 16 vCPUs (AMD EPYC).", "rev-vdW-DF2 relaxation with a search for a lower electronic state in our DFT code, 4 runs (108 atoms): 37 to 120 s each on 16 vCPUs (AMD EPYC).", "r²SCAN+rVV10 spin–orbit single point in our DFT code (108 atoms): 10 s on one H200.", "r²SCAN+rVV10 spin–orbit single point with a search for a lower electronic state in our DFT code, 4 runs (108 atoms): 15 to 28 s each on one H200.", "screened hybrid single point with a search for a lower electronic state in our DFT code, 2 runs (108 atoms): 69 to 71 s each on one H200."]}